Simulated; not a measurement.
{"formula": "LaGdIr2P2O2", "space_group": "P4mm", "property": "band gap", "method": {"name": "HSE06, without phonons or spin–orbit coupling", "program": "dft", "known_error": "In our tests HSE06 left no gap in two magnets that are measured to have one of about 1 eV or more."}, "notes": ["The calculation keeps the crystal's symmetry, so it could miss a gap that needs orbitals or charges to order, or atoms to pair.", "The remaining notes are on the crystal's structure and ground state.", "r²SCAN can choose the wrong magnetic order in a metal."], "caution": "The crystal's structure or ground state is in some doubt; see the notes after the results.", "structure": {"cell": {"a": 3.974, "c": 8.431}, "sites": [["La", "1a", 0, 0, 0], ["Gd", "1b", 0.5, 0.5, 0.2832], ["Ir", "2c", 0.5, 0, 0.6346], ["P", "1a", 0, 0, 0.4833], ["P", "1b", 0.5, 0.5, 0.7872], ["O", "2c", 0.5, 0, 0.1509]], "relaxed_in": "r²SCAN", "starting_structure": "a calculated one from the Open Quantum Materials Database"}, "values": {"band_gap_eV": 0.0}, "ground_state": {"method": "r²SCAN", "program": "dft", "energy_above_hull_meV_per_atom": 3, "band_gap_eV": 0.0, "band_gap_with_spin_orbit_eV": 0.0, "magnetic_order": "antiferromagnetic", "kind_of_order_is_decided_in_this_method": false}, "notes_on_the_results": {"notes": ["The remaining notes are on the crystal's structure and ground state.", "The magnetic order is undecided, since the lowest states are too close to rank with confidence."]}, "run_times": {"this_property": ["HSE06 single point with band energies (16 atoms, 75 k-points, bands at 9 k-points, spin-polarised): 3.2 min on 16 vCPUs (Intel Xeon).", "HSE06 single point with band energies (16 atoms, 75 k-points, bands at 9 k-points, spin-polarised): 90 s on 32 vCPUs (Intel Xeon).", "PBEsol+U single point, 2 runs (16 atoms, 9 k-points, spin-polarised): 8 to 11 s each on 4 vCPUs (Intel Xeon).", "PBEsol+U search for the lowest filling of the orbitals (16 atoms, 9 k-points, spin-polarised, light settings): 9 s on 4 vCPUs (Intel Xeon).", "Together these used 1.7 vCPU-hours."]}}